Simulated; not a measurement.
{"formula": "Y5Zn2In", "space_group": "I4/mcm", "property": "electric field gradients and quadrupole couplings", "method": {"name": "r²SCAN", "program": "dft", "known_error": "In our tests on 74 crystals, none a known magnet or with a U, 83 quadrupole couplings lay typically 10% from the measured ones, but small ones can be far off, and in four salts with nearly degenerate d orbitals Fe's Mössbauer splittings were mostly 1.6 to 3 times too large."}, "notes": ["The gradients are for atoms at rest. Vzz is the tensor's principal value of largest size. A coupling is the size of eQVzz/h, for the isotope's tabulated quadrupole moment Q (Stone, IAEA, INDC(NDS)-0833, 2021). A site's number counts its element's sites in the structure's order.", "Spin–orbit coupling is left out, which can move the gradients at and beside In. In our tests it moved some heavy elements' by next to nothing, and Bi's in Bi₂Se₃ by over half.", "The gradients are those of the magnetic state, whose order, uneven filling of the orbitals or slight distortion can give a site a gradient or an asymmetry that the structure's symmetry forbids. Where it makes a site's atoms differ, the largest is given. An NQR line leaves out the hyperfine field of that order, which would split it."], "caution": "Some of these results are doubtful; see the notes after them.", "values": {"sites": {"Y1": {"Vzz_1e21_V_per_m2": 2.51, "asymmetry": 0.0}, "Y2": {"Vzz_1e21_V_per_m2": 2.13, "asymmetry": 0.73}, "Zn": {"Vzz_1e21_V_per_m2": -3.25, "asymmetry": 0.89, "isotope": "67Zn", "quadrupole_coupling_size_MHz": 9.58, "highest_NQR_line_MHz": 2.58}, "In": {"Vzz_1e21_V_per_m2": -3.36, "asymmetry": 0.0, "Vzz_axis": "along c (towards a neighbouring Y)", "isotope": "115In", "quadrupole_coupling_size_MHz": 62.6, "highest_NQR_line_MHz": 10.4}}}, "structure": {"cell": {"a": 8.019, "c": 13.286}, "sites": [["Y", "4c", 0, 0, 0], ["Y", "16l", 0.1608, 0.6608, 0.1441], ["Zn", "8h", 0.3711, 0.8711, 0], ["In", "4a", 0, 0, 0.25]], "relaxed_in": "r²SCAN", "starting_structure": "a calculated one from the Alexandria database"}, "ground_state": {"method": "r²SCAN", "program": "dft", "energy_above_hull_meV_per_atom": 13, "magnetic_order": "ferromagnetic", "kind_of_order_is_decided_in_this_method": false}, "notes_on_the_results": {"notes": ["By Löwdin's projections, In's p orbital along the axis of Vzz holds 1.01 electrons, and the two across it 0.98 each on average. These counts move charge from anions to cations, so they compare only between sites with like neighbours, and to about 0.03 electron. In our tests an imbalance of under 0.2 electron followed the gradient poorly.", "At Y1, Y2 and Zn, a coarser mesh of k-points may change the gradient by up to a quarter, or by 0.04 × 10²¹ V/m² where it is small.", "Where the asymmetry is near 1, Vzz's sign and axis say little.", "The remaining notes are on the crystal's structure and ground state.", "The magnetic order is undecided, since a rougher run with opposed spins, which are slight within the atomic spheres, ended near or below parallel spins and wasn't followed up. DFT often gives a metal weak moments that the real one lacks, so this one's may not be real."]}, "run_times": {"this_property": ["r²SCAN single point with electric field gradients, 2 runs (16 atoms, spin-polarised): 48 s (200 k-points) and 76 s (432 k-points) on 16 vCPUs (AMD EPYC).", "r²SCAN single point (16 atoms, 200 k-points, spin-polarised): 48 s on 16 vCPUs (AMD EPYC).", "Together these used 46 vCPU-minutes."]}}